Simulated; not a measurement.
{"formula": "C8H9F8N4NiP", "space_group": "P4/nmm", "property": "orbital make-up of the electronic states", "method": {"name": "r²SCAN+rVV10, with Löwdin's projections of the states", "program": "our DFT code", "known_error": "In our tests on 61 crystals, our DFT code and VASP agreed within 0.05 eV on a centre and 1 point on a share nine times in ten, but another choice of orbitals often changes a share by 10 to 60% of itself, and typically moves a centre by 0.1 eV, or by 0.3 for an early metal's d and 0.7 for a metal's p."}, "notes": ["Our DFT code projects the states on free atoms' orbitals, made orthogonal by Löwdin's method, and our own script averages over energy, so counts and shares are approximate.", "A shell's centre is the mean energy of the middle 80% of its filled states, over all its element's atoms, and its marks are the means around their 10% and 90% points. Its count includes its share of the bonds, so a formally empty shell has one too.", "What a shell has below the lowest energy that is counted, as in the 2s bands of N, O and F, is left out, so its count can be short.", "Energies are from the valence-band top, and states are counted down to −12 eV. A shell may have gaps between its marks, so its centre is a mean and needn't be a level. Weight in a distant band can pull a mark far out, and the centre too.", "The shares of the highest filled and the lowest empty state are means over any states that are degenerate with them. Those within 0.3 eV can differ, since a flatter band nearby can outweigh that state.", "The rest of the states lies in shells that aren't named, such as most elements' outer s, or in no orbital, as between the atoms. Most metals' empty p shells aren't projected on, so their neighbours' counts and shares take in part of that weight.", "The remaining notes are on the crystal's structure and ground state.", "Without a U, the gap in r²SCAN+rVV10 of a compound with moments on an open d shell can be several times too narrow.", "r²SCAN+rVV10 can choose the wrong magnetic order, or give one to a crystal that really has none."], "values": {"filled_shells": {"Ni 3d": {"electrons_per_atom": 8.2, "centre_eV": -1.9, "lower_mark_eV": -4.9, "upper_mark_eV": -0.9}, "C 2p": {"electrons_per_atom": 2.4, "centre_eV": -5.51, "lower_mark_eV": -8.8, "upper_mark_eV": -1.9}, "P 3p": {"electrons_per_atom": 0.8, "centre_eV": -8.16, "lower_mark_eV": -8.3, "upper_mark_eV": -7.7}, "N 2p": {"electrons_per_atom": 3.2, "centre_eV": -5.07, "lower_mark_eV": -8.7, "upper_mark_eV": -2.3}, "H 1s": {"electrons_per_atom": 0.6, "centre_eV": -6.56, "lower_mark_eV": -9.0, "upper_mark_eV": -4.0}, "F 2p": {"electrons_per_atom": 5.6, "centre_eV": -4.95, "lower_mark_eV": -8.3, "upper_mark_eV": -3.2}}, "shares_within_0.3_eV_of_the_valence_band_top_percent": {"N 2p": 38, "Ni 3d": 37, "C 2p": 8, "H 1s": 4, "the rest": 13}, "shares_within_0.3_eV_of_the_conduction_band_bottom_percent": {"N 2p": 53, "C 2p": 41, "Ni 3d": 3, "the rest": 3}, "shares_of_the_highest_filled_state_percent": {"N 2p": 38, "Ni 3d": 37, "C 2p": 8, "H 1s": 4, "the rest": 13}, "shares_of_the_lowest_empty_state_percent": {"N 2p": 51, "C 2p": 39, "Ni 3d": 7, "the rest": 3}}, "structure": {"origin_choice": 2, "cell": {"a": 9.747, "c": 6.296}, "sites": [["Ni", "2a", 0.75, 0.25, 0], ["C", "16k", 0.0246, 0.5756, 0.1723], ["P", "2c", 0.25, 0.25, 0.4012], ["N", "8g", 0.1005, 0.8995, 0], ["H", "2b", 0.75, 0.25, 0.5], ["H", "16k", 0.0442, 0.6357, 0.3131], ["F", "2c", 0.25, 0.25, 0.1462], ["F", "2c", 0.25, 0.25, 0.6578], ["F", "4f", 0.75, 0.25, 0.3216], ["F", "8i", 0.25, 0.0832, 0.4023]], "relaxed_in": "r²SCAN+rVV10", "starting_structure": "a measured one from the Crystallography Open Database"}, "ground_state": {"method": "r²SCAN+rVV10", "program": "our DFT code", "energy_above_hull_meV_per_atom": 182, "magnetic_order": "antiferromagnetic"}, "run_times": {"this_property": ["Our DFT code, r²SCAN+rVV10 single point with density of states (124 atoms, 3×3×3 k-mesh, 180-point k-mesh for the density of states, spin-polarised): 5.3 min on 16 vCPUs (AMD EPYC)."]}}